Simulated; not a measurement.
{"formula": "ZnO", "space_group": "F-43m", "property": "point defect", "of": {"defect": "Tm on Zn's site"}, "method": {"name": "HSE06 supercell at one k-point, with the atoms held where r²SCAN left them after a search in PBEsol, and corrected for its size, with the 4f electrons of Tm held in the core, as many as Tm³⁺ has", "program": "VASP 6.6.1, with our DFT code for the band gap and the permittivities, and pydefect 0.10.1 for the correction", "known_error": "This sort of defect wasn't checked systematically, but donors' levels deeper than 0.1 eV were 0.3 eV from measured ones on average, and anion vacancies' 0.5 eV; any level at which the 4f shell of Tm gains or loses an electron is missing, and so is any charge that needs one."}, "notes": ["Charges from +1 to −1 were calculated, in a supercell of 54 atoms whose images lie 9.7 Å apart. There, at one mean-value k-point, away from Γ, VASP relaxed seven defect structures with PBEsol, and then, with r²SCAN, the best at each charge that the defect held. A relaxation stops, often at its first step in the second functional, once it is predicted to gain under 4 meV more in the first or 8 meV in the second, and that gain is counted. One that runs out of steps may have up to 50 meV left. The size correction (after Kumagai and Oba) uses a static permittivity of 9.3.", "Only the nearest neighbours are listed, so longer bonds may be left out.", "The remaining notes are on the crystal's structure and ground state.", "A real form can lie above another if it is made at high pressure or temperature. DFT can also misrank two forms, as r²SCAN puts rutile above anatase, and hcp Co above bcc.", "The gap of an oxide of Zn, Cd, In or tetravalent Sn in r²SCAN is often half the real one."], "caution": "Some of these results are doubtful; see the notes after them.", "values": {"host_band_gap_eV": 2.4, "stable_charges": [1, 0], "further_charges_may_be_stable": true, "transition_levels": [{"charges": "+1/0", "above_valence_band_eV": 2.37, "below_conduction_band_eV": 0.03, "kind": "shallow donor"}]}, "structure": {"cell": {"a": 4.553}, "sites": [["Zn", "4a", 0, 0, 0], ["O", "4c", 0.25, 0.25, 0.25]], "relaxed_in": "r²SCAN", "starting_structure": "a calculated one from the Materials Project"}, "ground_state": {"method": "r²SCAN", "program": "our DFT code", "energy_above_hull_meV_per_atom": 9, "magnetic_order": "none"}, "notes_on_the_results": {"notes": ["VASP then ran HSE06 on two of the defect's structures and on the perfect cell, with the atoms held. Those are the states that were stable in r²SCAN or might become so, and the hybrid hasn't tested any other charge. The valence-band top is the perfect cell's highest level, moved by r²SCAN's step from its k-point to the true top, and the gap of 2.4 eV is HSE06's by our DFT code.", "As the Fermi level rises through the gap, the defect's charge goes from +1 to 0. (+1/0) is shallow: no deeper state of its electron was found, and a hydrogen-like model with a calculated band mass of 0.19 free-electron masses binds it by roughly 0.031 eV. No negative state was found to be stable in the gap.", "Counting from the valence-band top, the study from r²SCAN's energies, in the same gap, has (+1/0) shallow, about 0.031 eV from the conduction-band bottom by a hydrogen-like model.", "At a charge of +1, it has 4 O at 2.09 Å, where Zn had 4 O at 1.97 Å.", "In HSE06 some of the charge is in a band at a charge of 0, so that state is left out.", "The 4f electrons of Tm are held in the core, so any band edge, level or trapping that they would bring is left out. At a charge of −1 the extra electrons spread widely from each of the search's usual starting structures that settled in PBEsol, whose conduction band lies too low. So three distorted starting structures were relaxed again at a k-point where that band lies 0.97 eV higher. None gave a settled structure with those electrons localised in the gap. A DX centre isn't ruled out.", "These further numbers aren't settled. A state at a charge of 0 isn't counted, since some of the charge is in a band. If it is counted, then by HSE06's own states, at +1 and 0, (+1/0) lies 0.79 eV inside the conduction band. The energy of so spread an electron depends on the cell. At its one k-point, the perfect crystal's lowest empty level lies 1.24 eV above the conduction-band bottom, and the electron gains up to 0.21 eV by exchange with itself.", "A shallow level's depth isn't the hybrid's own, since the model takes its mass and permittivity from the study in r²SCAN. HSE06 often makes so wide a gap too narrow, by a few tenths of an eV or, in the widest, by over 2 eV, so levels may lie further from one edge or both than is given, and one just inside the true gap may be missed.", "The remaining notes are on the crystal's structure and ground state.", "The crystal lies 9 meV per atom above another structure of this formula, a measured one (COD 2300450) in space group P6_3mc."]}, "run_times": {"this_property": ["Our DFT code, r²SCAN single point (2 atoms, 7×7×7 k-mesh): 4 s on 4 vCPUs (AMD EPYC).", "Our DFT code, HSE06 single point (2 atoms, 9×9×9 k-mesh): 6 s on 16 vCPUs (AMD EPYC).", "Our DFT code, r²SCAN single point with band energies (2 atoms, 9×9×9 k-mesh, bands at 4 k-points): 6 s on 4 vCPUs (Intel Xeon).", "Our DFT code, r²SCAN DFPT Γ-point phonons, permittivity and Born charges with their ground state (2 atoms, 10×10×10 k-mesh, further k-points of its own for the field's response): 13 s on 4 vCPUs (AMD EPYC).", "pydefect, finite-size charge corrections, 7 runs: 2 to 3 s each on 4 vCPUs (AMD EPYC), summing to 15 s.", "Its runs, timed or not, include those on the perfect crystal, and the semilocal search for the defect's structures."]}}